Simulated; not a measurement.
{"formula": "BaIn2Se4", "space_group": "Fddd", "property": "point defect", "of": {"defect": "interstitial H"}, "method": {"name": "HSE06 supercell at one k-point, with the atoms held where r²SCAN+rVV10 left them after a search in PBEsol, and corrected for its size", "program": "VASP 6.6.1, with our DFT code for the band gap and the permittivities, and pydefect 0.10.1 for the correction", "known_error": "Hydrogen's levels were 0.09 eV from measured ones on average in eight semiconductors."}, "notes": ["Charges from +1 to −1 were calculated, in a supercell of 56 atoms whose images lie 13.2 Å apart. There, at one mean-value k-point, away from Γ, VASP relaxed eleven defect structures with PBEsol, and then, with r²SCAN+rVV10, the best at each charge that the defect held. A relaxation stops, often at its first step in the second functional, once it is predicted to gain under 4 meV more in the first or 8 meV in the second, and that gain is counted. One that runs out of steps may have up to 50 meV left. The size correction (after Kumagai and Oba) uses a static permittivity of 8.0 to 10.6 by axis.", "Only its likeliest places were calculated, so a lower one may have been missed. Only the nearest neighbours are listed, so longer bonds may be left out.", "The remaining notes are on the crystal's structure and ground state.", "The gap in r²SCAN+rVV10 is typically 20 to 30% too narrow, by our tests."], "caution": "Some of these results are doubtful; see the notes after them.", "structure": {"origin_choice": 2, "cell": {"a": 13.639, "b": 22.529, "c": 22.768}, "sites": [["Ba", "8a", 0.125, 0.125, 0.125], ["Ba", "8b", 0.125, 0.125, 0.625], ["Ba", "16g", 0.125, 0.125, 0.3726], ["In", "32h", 0.0868, 0.3043, 0.2498], ["In", "32h", 0.1245, 0.2613, 0.7507], ["Se", "32h", 0.001, 0.25, 0.3372], ["Se", "32h", 0.0014, 0.2504, 0.6633], ["Se", "32h", 0.0043, 0.0927, 0.2488], ["Se", "32h", 0.0166, 0.0853, 0.7512]], "relaxed_in": "r²SCAN+rVV10", "starting_structure": "a calculated one from the Materials Project"}, "values": {"host_band_gap_eV": 2.67, "stable_charges": [1, -1], "transition_levels": [{"charges": "+1/-1", "above_valence_band_eV": 1.82, "below_conduction_band_eV": 0.85}]}, "ground_state": {"method": "r²SCAN+rVV10", "program": "our DFT code", "energy_above_hull_meV_per_atom": 0, "magnetic_order": "none"}, "notes_on_the_results": {"notes": ["VASP then ran HSE06 on four of the defect's structures and on the perfect cell, with the atoms held. Those are the states that were stable in r²SCAN or might become so, and the hybrid hasn't tested any other charge. The valence-band top is the perfect cell's highest level, moved by r²SCAN's step from its k-point to the true top, and the gap of 2.7 eV is HSE06's by our DFT code.", "As the Fermi level rises through the gap, the defect's charge goes from +1 to −1. (+1/−1) lies 1.82 eV above the valence-band top and 0.85 eV below the conduction-band bottom. It takes more than one electron at once (negative U), and there the charge 0 lies 0.43 eV higher.", "Counting from the valence-band top, the study from r²SCAN+rVV10's energies, in the same gap, has (+1/−1) at 1.66 eV.", "At a charge of +1, it has 1 Se at 1.50 Å, and one In atom has moved 1.0 Å away from it. At a charge of −1, it has 1 In at 1.81 Å, and one In atom has moved 0.9 Å towards it.", "HSE06 often makes so wide a gap too narrow, by a few tenths of an eV or, in the widest, by over 2 eV, so levels may lie further from one edge or both than is given, and one just inside the true gap may be missed."]}, "run_times": {"this_property": ["Our DFT code, r²SCAN single point, 2 runs (56 atoms): 13 s (9 k-points) and 30 s (3×3×3 k-mesh) on 16 vCPUs (AMD EPYC).", "Our DFT code, r²SCAN single point with band energies, 3 runs (56 atoms): from 22 s (9 k-points, bands at 4 k-points) to 35 s (3×3×3 k-mesh, bands at 4 k-points) on 16 vCPUs (AMD EPYC), summing to 90 s.", "Our DFT code, HSE06 single point (56 atoms, 3 k-points): 6.6 min on 32 vCPUs (AMD EPYC).", "Our DFT code, r²SCAN DFPT Γ-point phonons, permittivity and Born charges with their ground state (56 atoms, 2×2×2 k-mesh, further k-points of its own for the field's response): 9.4 min on 16 vCPUs (AMD EPYC).", "pydefect, finite-size charge corrections, 21 runs: 2 to 3 s each on 4 vCPUs (AMD EPYC), summing to 46 s.", "Its runs, timed or not, include those on the perfect crystal, and the semilocal search for the defect's structures."]}}